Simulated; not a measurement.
{"material": "amorphous La₄₄Ta₃₁Al₂₅ oxide", "nominal_atomic_percent": {"Al": 8.9, "La": 15.66, "O": 64.41, "Ta": 11.03}, "how_its_cells_were_made": "The learned potential PET-MAD-S 1.6 cooled 6 melts of about 101 atoms (starting temperature 4100 to 4500 K) at 90 to 99 K/ps, with its pressure corrected to DFT's, to 45% of their starting temperature, and then to 300 K in a few ps. VASP, in r²SCAN+rVV10 without spin, then relaxed each glass's atoms and volume at 0 K. Springs kept the hot anions from pairing. So fast a quench leaves more disorder than a real glass has, and the composition may really crystallise or unmix.", "cells": 6, "density": {"method": "The volume that VASP's r²SCAN+rVV10 gave after the learned potential's quench.", "known_error": "It was 4% from the measured density (root mean square) in 45 oxide glasses and dense films.", "g_per_cm3": 6.43}, "thermal_conductivity": {"method": "Calculated by the harmonic theory of Allen and Feldman, in r²SCAN+rVV10 without spin, by our plane-wave PAW DFT code. That relaxed each cell's atoms again at its volume, to 0.003 eV/Å, and found its force constants by perturbation theory, at 500 eV and Γ. They were interpolated to 4×4×4 wavevectors, with the long-ranged forces of the Born charges. A mode's diffusivity sums its couplings to the others by the heat flux, and we gave that sum's delta function a Gaussian's standard deviation of 1 to 1.1 meV, which is four spacings of the lower half of the modes. The modes have Bose–Einstein statistics, and the structure is frozen at every temperature. Anharmonicity, the long free paths of sound waves, any electrons' heat and a film's interfaces are left out.", "known_error": "It usually reads low, and it failed its check on films. For about 55 bulk oxide glasses at room temperature, it gave a median 0.8 of the measured value, and 0.65 to 1.1 for eight in ten. About a quarter of those were measured as diffusivities, which we multiplied by our own heat capacities. For 19 oxide and nitride films the median was 0.8 too, but that range was 0.5 to 1.6, and it predicted the changes between one laboratory's films no better than assuming none. In–Zn and In–Ga–Zn oxides read 0.45 to 0.75, and no oxide of Hf or Zr could be checked. Other temperatures are nearly unchecked, and the cold values can be much lower still, as Si₃N₄'s was at 100 K.", "numerical_tests": "In tests on three to fourteen oxide cells each, other k-points, a higher cutoff or HSE06 moved the value at 300 K by under 2%. Twice the atoms moved Al₂O₃'s by 2%, and SiO₂'s by −1 ± 8%. VASP's force constants, with our own sum, agreed within 3% in two cells.", "cautions": ["Some of these results are doubtful; see the notes after them."], "at_300_k_w_per_m_k": 0.703, "its_standard_error_over_the_cells": 0.02, "by_cell_at_300_k_w_per_m_k": {"1": 0.665, "2": 0.736, "3": 0.684, "4": 0.696, "5": 0.785, "6": 0.655}, "thermal_diffusivity_at_300_k_mm2_per_s": 0.315, "by_temperature_w_per_m_k": {"100 K": 0.364, "150 K": 0.492, "200 K": 0.587, "250 K": 0.654, "300 K": 0.703, "400 K": 0.765, "500 K": 0.8, "600 K": 0.821}, "notes_on_the_results": {"cautions": ["In cells 4 and 6, some interpolated modes away from Γ are imaginary, and are left out."]}}, "minimum_thermal_conductivity": {"method": "Cahill and Pohl's formula, for comparison, with the speeds of sound from Voigt's averages of VASP's r²SCAN+rVV10 elastic constants. For those a learned potential proposed how the ions follow a strain.", "known_error": "For about 75 oxides and nitrides, the value at 300 K was a median 1.0 times the measured one, and 0.7 to 1.6 for eight in ten. Such cells' Young's moduli average about a fifth under the measured ones, so the speeds are probably a tenth low.", "longitudinal_and_transverse_speeds_km_per_s": [4.64, 2.42], "at_300_k_w_per_m_k": 0.83, "at_high_temperature_w_per_m_k": 0.91}, "thermodynamics": {"method": "Our harmonic sums over the same r²SCAN+rVV10 modes of our DFT code, at constant volume.", "known_error": "They weren't checked against measurements. They leave out anharmonicity, expansion, the glass transition and the configurational entropy.", "heat_capacity_j_per_g_k": {"100 K": 0.155, "150 K": 0.224, "200 K": 0.277, "250 K": 0.317, "300 K": 0.347, "400 K": 0.386, "500 K": 0.408, "600 K": 0.422}, "vibrational_entropy_at_300_k_j_per_k_and_mole_of_atoms": 21.1, "zero_point_energy_mev_per_atom": 67.6}, "vibrations": {"method": "Our sums over the same harmonic r²SCAN+rVV10 modes and Allen–Feldman diffusivities of our DFT code, with the cells pooled. A participation ratio is 1 where all atoms share a mode's energy equally.", "known_error": "They weren't checked against measurements. In four cells of various glasses, VASP's wavenumbers agreed within about 5 cm⁻¹ (root mean square). So small a cell describes the lowest band poorly, and overstates a localised mode's participation ratio.", "columns": ["per cent of the modes", "their mean diffusivity in mm²/s", "per cent of the conductivity at 300 K", "their mean participation ratio at Γ", "per cent of the infrared intensity at Γ, by the Born charges of every cell"], "by_wavenumber_per_cm": {"0 to 50": [2.4, 0.718, 7.3, 0.2, 0.2], "50 to 100": [9.5, 0.438, 17.3, 0.23, 1.2], "100 to 150": [10.2, 0.349, 14.4, 0.28, 3.6], "150 to 200": [8.9, 0.276, 9.8, 0.36, 5.1], "200 to 250": [8.1, 0.253, 7.8, 0.39, 6.3], "250 to 300": [7.6, 0.279, 7.6, 0.38, 9.0], "300 to 350": [7.5, 0.307, 7.9, 0.37, 10.5], "350 to 400": [7.0, 0.305, 6.9, 0.37, 8.5], "400 to 450": [6.2, 0.285, 5.3, 0.33, 7.4], "450 to 500": [5.0, 0.262, 3.6, 0.28, 5.9], "500 to 550": [4.7, 0.246, 2.9, 0.25, 7.1], "550 to 600": [3.9, 0.253, 2.3, 0.23, 7.6], "600 to 650": [3.8, 0.244, 2.0, 0.21, 7.3], "650 to 700": [3.8, 0.244, 1.8, 0.21, 6.3], "700 to 750": [3.2, 0.26, 1.4, 0.2, 5.9], "750 to 800": [2.9, 0.223, 1.0, 0.17, 3.2], "800 to 850": [2.8, 0.147, 0.5, 0.14, 2.6], "850 to 900": [1.7, 0.089, 0.2, 0.08, 1.5], "900 to 950": [0.7, 0.049, 0.0, 0.04, 0.7], "950 to 1000": [0.1, 0.012, 0.0, 0.02, 0.1]}}, "dielectric_response": {"method": "Perturbation theory in r²SCAN+rVV10 by our DFT code, on a shifted 2×2×2 mesh, with the ions' part from the harmonic modes at Γ. One soft mode can dominate that part in a cell, so these are medians over every cell.", "known_error": "These weren't themselves checked against measurements. In 356 oxide cells both constants were a median 2% above those of a method in VASP, whose static constant erred by about 25% against measured oxides. That one was 1.6 to 1.8 times too high for five of nine films with much La or Zr, and only 0.4 to 0.6 of the four highest measured constants, those of Nb₂O₅, SrTa₂O₆, LaLuO₃ and a bismuth borate.", "electronic_dielectric_constant": 3.9, "static_dielectric_constant": 19.9, "mean_born_charges_e": {"Al": 2.88, "La": 4.2, "O": -2.34, "Ta": 5.4}}, "run_times": ["r²SCAN+rVV10 relaxation, perturbation theory with a field and Allen–Feldman sums in our DFT code, 6 runs (101 to 102 atoms): 548 to 727 s each on 16 vCPUs (AMD EPYC)."]}